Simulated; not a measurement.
{"formula": "Mg6CdZnO8", "space_group": "P4/mmm", "property": "phonon spectrum", "method": {"name": "harmonic phonons by finite displacements in r²SCAN", "program": "The DFT code for the forces and phonopy 4.13 for the interpolation, with our own scripts for the force constants and sums", "known_error": "In our tests of r²SCAN on insulators without moments, the highest optical frequency at Γ, without any longitudinal shift, was typically 1.3% from the measured one (91 crystals) and the entropy at 298 K 1.2% (62), with nine in ten within about 6 and 4%, but one soft polar mode was 30% too low."}, "notes": ["The force constants are from frozen waves at 7 distinct wavevectors, on a superlattice that is at least 12 Å across.", "The LO–TO splitting is from Born charges and ε∞ found by perturbation theory with r²SCAN.", "The optical frequencies at Γ are without the shift of the longitudinal modes.", "The sums over the modes are given whether or not the crystal survives to each temperature, and leave out anharmonicity and thermal expansion.", "An instability between the calculated wavevectors could be missed, as could a weak one to a uniform strain.", "The Debye temperature is that of a Debye spectrum with the same mean frequency, and can lie far from the usual one, which rests on the sound waves.", "The dispersion's lines are in the reciprocal axes of the conventional cell, and run from Γ up to the wave that doubles the primitive cell. A point with * is interpolated, which is least sure for the lowest branches, and can make a real mode imaginary. At ζ = 0 the longitudinal modes have their shift for that direction.", "The remaining notes are on the crystal's structure and ground state.", "The gap of an oxide of Zn, Cd, In or tetravalent Sn in r²SCAN is often half the real one."], "structure": {"cell": {"a": 4.32, "c": 8.57}, "sites": [["Mg", "1a", 0, 0, 0], ["Mg", "1b", 0, 0, 0.5], ["Mg", "4i", 0, 0.5, 0.2565], ["Cd", "1c", 0.5, 0.5, 0], ["Zn", "1d", 0.5, 0.5, 0.5], ["O", "2e", 0, 0.5, 0.5], ["O", "2f", 0, 0.5, 0], ["O", "2g", 0, 0, 0.25], ["O", "2h", 0.5, 0.5, 0.2651]], "relaxed_in": "r²SCAN", "starting_structure": "a calculated one from the Materials Project"}, "values": {"has_imaginary_modes": false, "highest_frequency_cm-1": 691, "optical_frequencies_at_gamma_cm-1": [117, 117, 156, 164, 164, 200, 200, 229, 262, 262, 266, 271, 283, 283, 293, 302, 304, 304, 317, 330, 330, 330, 330, 334, 334, 345, 350, 350, 357, 357, 374, 403, 403, 442, 442, 446, 454, 458, 488, 488, 532, 565, 614, 614, 629], "highest_longitudinal_frequency_at_gamma_cm-1": 686, "frequencies_at_zone_boundary_cm-1": {"Z": [82, 82, 92, 92, 136, 148, 178, 178, 183, 183, 192, 243, 268, 268, 274, 274, 278, 293, 305, 305, 305, 320, 320, 341, 341, 345, 345, 345, 348, 348, 359, 359, 370, 390, 390, 449, 449, 450, 456, 456, 478, 487, 487, 558, 614, 614, 643, 669], "X": [112, 114, 145, 164, 191, 194, 197, 210, 214, 228, 253, 273, 278, 278, 280, 288, 289, 293, 294, 296, 299, 325, 325, 326, 332, 338, 340, 347, 354, 363, 366, 369, 399, 400, 402, 402, 436, 444, 454, 473, 509, 521, 532, 536, 550, 600, 612, 666], "R": [119, 123, 141, 161, 178, 190, 208, 218, 231, 235, 238, 248, 260, 280, 287, 289, 295, 301, 301, 305, 318, 320, 326, 326, 332, 335, 336, 348, 355, 359, 365, 366, 372, 392, 399, 424, 431, 437, 468, 489, 491, 500, 534, 546, 553, 604, 612, 670], "A": [127, 151, 151, 191, 191, 200, 215, 220, 222, 224, 244, 244, 247, 247, 259, 261, 267, 267, 276, 286, 286, 298, 298, 301, 301, 335, 346, 355, 382, 382, 403, 403, 403, 403, 427, 445, 446, 451, 484, 497, 514, 514, 535, 537, 537, 545, 591, 687], "M": [129, 151, 151, 191, 191, 202, 208, 218, 225, 233, 236, 236, 241, 248, 248, 269, 284, 284, 287, 287, 295, 301, 303, 305, 305, 305, 328, 328, 341, 355, 409, 409, 416, 421, 441, 447, 447, 484, 511, 511, 513, 515, 523, 529, 529, 534, 586, 685]}, "dispersion_cm-1": {"(ζ, 0, 0)": {"ζ = 0": [0, 0, 0, 117, 117, 156, 164, 172, 200, 200, 229, 262, 262, 266, 271, 283, 284, 293, 302, 304, 317, 329, 330, 330, 330, 334, 334, 345, 349, 350, 357, 357, 374, 403, 403, 442, 442, 447, 454, 458, 487, 488, 532, 543, 565, 614, 629, 686], "ζ = 1/4*": [86, 86, 133, 134, 153, 165, 176, 193, 202, 231, 238, 246, 268, 272, 277, 280, 283, 287, 304, 307, 312, 320, 329, 332, 338, 343, 344, 344, 352, 355, 363, 365, 383, 385, 408, 419, 428, 448, 465, 475, 492, 507, 524, 533, 564, 613, 619, 677], "ζ = 1/2": [112, 114, 145, 164, 191, 194, 197, 210, 214, 228, 253, 273, 278, 278, 280, 288, 289, 293, 294, 296, 299, 325, 325, 326, 332, 338, 340, 347, 354, 363, 366, 369, 399, 400, 402, 402, 436, 444, 454, 473, 509, 521, 532, 536, 550, 600, 612, 666]}, "(ζ, ζ, 0)": {"ζ = 0": [0, 0, 0, 117, 117, 156, 164, 172, 200, 200, 229, 262, 262, 266, 271, 283, 284, 293, 302, 304, 317, 329, 330, 330, 330, 334, 334, 345, 349, 350, 357, 357, 374, 403, 403, 442, 442, 447, 454, 458, 487, 488, 532, 543, 565, 614, 629, 686], "ζ = 1/4*": [109, 109, 145, 156, 171, 184, 188, 210, 214, 230, 237, 246, 249, 254, 265, 284, 285, 288, 293, 307, 312, 316, 318, 327, 338, 344, 345, 351, 353, 356, 360, 379, 391, 403, 404, 412, 439, 448, 466, 490, 505, 517, 531, 533, 565, 565, 613, 688], "ζ = 1/2": [129, 151, 151, 191, 191, 202, 208, 218, 225, 233, 236, 236, 241, 248, 248, 269, 284, 284, 287, 287, 295, 301, 303, 305, 305, 305, 328, 328, 341, 355, 409, 409, 416, 421, 441, 447, 447, 484, 511, 511, 513, 515, 523, 529, 529, 534, 586, 685]}, "(0, 0, ζ)": {"ζ = 0": [0, 0, 0, 117, 117, 162, 164, 164, 200, 200, 230, 262, 262, 266, 283, 283, 284, 293, 302, 304, 304, 317, 330, 330, 330, 330, 334, 334, 350, 350, 357, 357, 370, 403, 403, 442, 442, 446, 454, 458, 484, 488, 488, 565, 614, 614, 629, 677], "ζ = 1/4*": [48, 48, 75, 110, 110, 165, 168, 168, 194, 194, 213, 256, 264, 264, 271, 279, 279, 294, 304, 304, 312, 324, 324, 330, 335, 335, 342, 342, 349, 349, 358, 358, 370, 397, 397, 446, 446, 448, 455, 457, 481, 487, 487, 561, 614, 614, 636, 674], "ζ = 1/2": [82, 82, 92, 92, 136, 148, 178, 178, 183, 183, 192, 243, 268, 268, 274, 274, 278, 293, 305, 305, 305, 320, 320, 341, 341, 345, 345, 345, 348, 348, 359, 359, 370, 390, 390, 449, 449, 450, 456, 456, 478, 487, 487, 558, 614, 614, 643, 669]}}, "density_of_states": {"bin_width_cm-1": 40, "percent_of_modes": [0, 0, 3, 6, 6, 8, 11, 13, 17, 7, 7, 5, 7, 5, 2, 2, 1, 2]}, "mean_frequency_cm-1": 343, "mean_frequency_by_element_cm-1": {"Mg": 311, "Cd": 176, "Zn": 190, "O": 408}, "debye_temperature_of_the_mean_frequency_K": 659, "widest_gap_cm-1": 23, "branch_groups": [{"branches": 47, "range_cm-1": [0, 643], "kinetic_energy_percent": {"O": 49, "Mg": 38}}, {"branches": 1, "range_cm-1": [666, 691], "kinetic_energy_percent": {"O": 89}}], "zero_point_energy_meV_per_atom": 63.9, "vibrational_free_energy_meV_per_atom": {"50 K": 64, "100 K": 63, "200 K": 56, "298 K": 42, "600 K": -39, "1000 K": -202}, "vibrational_entropy_J_per_K_mol_atoms": {"50 K": 0.4, "100 K": 2.8, "200 K": 10.4, "298 K": 17.4, "600 K": 32.7, "1000 K": 45.0}, "isochoric_heat_capacity_J_per_K_mol_atoms": {"50 K": 1.3, "100 K": 6.5, "200 K": 15.5, "298 K": 19.7, "600 K": 23.4, "1000 K": 24.4}, "isochoric_specific_heat_at_298_K_J_per_g_K": 0.697, "mean_on_site_force_constant_N_per_m": {"Mg": 152, "Cd": 271, "Zn": 169, "O": 172}, "rms_displacement_along_one_axis_at_298_K_Å": {"Mg": 0.07, "Cd": 0.06, "Zn": 0.069, "O": 0.071}, "rms_displacement_along_one_axis_at_0_K_Å": {"Mg": 0.05, "Cd": 0.032, "Zn": 0.04, "O": 0.054}, "rms_displacement_by_axis_at_298_K_Å": {"Mg": {"c": 0.069, "perpendicular to c": 0.071}, "Cd": {"c": 0.066, "perpendicular to c": 0.056}, "Zn": {"c": 0.058, "perpendicular to c": 0.074}, "O": {"c": 0.07, "perpendicular to c": 0.071}}}, "ground_state": {"method": "r²SCAN", "program": "dft", "energy_above_hull_meV_per_atom": 79, "magnetic_order": "none"}, "notes_on_the_results": {"notes": ["The zone's boundary is listed only where a wave doubles the cell. The softest mode there has 69% of its kinetic energy on Cd, 17% on Mg and 14% on O, and moves the atoms mostly perpendicular to c. Cd moves furthest."]}, "run_times": {"this_property": ["r²SCAN single point (16 atoms, 144 k-points): 12 s on 4 vCPUs (AMD EPYC).", "r²SCAN single point, 62 runs: from 8 s (16 atoms, 144 k-points) to 63 s (64 atoms, 36 k-points) on 16 vCPUs (AMD EPYC), summing to 26 min.", "r²SCAN DFPT permittivity and Born charges with their ground state (16 atoms, 64 k-points, further k-points of its own for the field's response): 20 s on 16 vCPUs (AMD EPYC).", "phonopy, phonon spectrum and thermal properties from given force constants (16 atoms): 4 s on 4 vCPUs (Intel Xeon).", "phonopy, phonon density of states from given force constants (16 atoms): 2 s on 4 vCPUs (Intel Xeon).", "phonopy, phonon dispersion from given force constants (16 atoms): 2 s on 4 vCPUs (Intel Xeon).", "Together these used 6.9 vCPU-hours."]}}